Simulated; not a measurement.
{"film": "amorphous In–Ga–Zn oxide (In:Ga:Zn = 2:1:2)", "defect": "an oxygen vacancy", "method": "Plane-wave PAW DFT in VASP 6.6.1, with the potentials In_d, Ga_d_GW, Zn, O and H, at 450 eV, in a periodic amorphous cell of about 72 metal atoms, made self-consistent at the one k-point (¼, ¼, ¼). Each run begins with a rough one in PBEsol, which in a charged cell gives a BRMIX warning, as it starts from neutral atoms. Every run is a single point at a structure that r²SCAN relaxed in our DFT code, in a cell that a learned potential had quenched. A defect's structure is a minimum from a search about one site. It needn't be the lowest there, nor its charge the stable one. The cell has one defect for about 100 O, and a uniform background cancels any charge. Its O are matched to the perfect film's by the least movement, which also names any vacant site, and a distance from the defect is from the nearest of that site and its H. r²SCAN and LAK are meta-GGAs, and HSE06 is a screened hybrid. A quadrupole coupling, as NMR sees it, is C_Q = eQV_zz/h, where V_zz is the largest principal value in size of the electric field gradient at the nucleus, with the atoms at rest and no spin. η is that tensor's asymmetry, from 0 to 1, and near 1 the sign of C_Q means little. Q is 2.85783 for ²H, −25.58 for ¹⁷O, 772 for ¹¹⁵In, 107 for ⁷¹Ga and 122 for ⁶⁷Zn, in mb (Pyykkö, Mol. Phys. 116, 1328, 2018), the last good to 8%. The cores are frozen, so their polarisation is left out. The atoms described are any H, any hydroxyl's O, the nearest metal to any H on metal and, where electrons are trapped, the nearby metal or pair of metals whose spheres gain most s electrons in r²SCAN. Beside an H, those must also match the metals that hold the electrons in our DFT code. If that leaves no O or no metal, the most changed one is added, which is that within 4 Å whose 1s level the defect moves most, up or down. In, Ga and Zn count as bonded to O within 2.65, 2.35 and 2.5 Å, and to H within 2.45, 2.2 and 2.25, and H to O within 1.3.", "film's_making": "The film is modelled by 7 cubic, periodic and stoichiometric cells of 161 atoms, with no surface and no hydrogen of their own. A learned potential cooled each from a melt, at 10 K/ps from 1,900 to 700 K, at no pressure. 1 more of this film's cells was dropped for beginning to crystallise. r²SCAN relaxed the cells to zero pressure, though a cube keeps a shear stress of about 1 GPa, and aged them: it put a vacancy (neutral, and +2) or a proton at each O, or a hydride beside each metal atom, relaxed, undid that and relaxed again, and kept any form that was over 0.04 eV lower with no O–O or metal–metal bond. A wider search can still find lower ones. A sputtered or ALD film isn't made so, and its structure may differ.", "known_errors": "Against PySCF's r²SCAN with all electrons in 11 small molecules, the gradients at In, Ga and Zn were on average 10 to 12% too small with the usual potentials, and 2 to 4% with semicore ones, which free the next s and p shells. With either they were about 4% too small at O, and 3% too large at H. In four cells of amorphous InGaZnO₄, semicore potentials raised In's by 10%, Ga's by 9% and Zn's by 4%. No value here is corrected for that. In five defects' cells with the usual potentials, a cutoff of 600 eV or four k-points moved an element's in r²SCAN by under 1% on average. No larger cell was tried, and no second code has repeated a film.", "lab_check": "Against seven measured couplings of Zn, Ga and O in crystalline oxides and hydroxides, r²SCAN's median miss was 20%, which misses our bar of 15%, LAK's 20% and HSE06's 18%. r²SCAN's were 20 to 26% too small at three Ga, 43% at the one Zn, and up to 17% too large at three O. With semicore potentials, which we tried afterwards, its median miss was 18%. We found none at In or H, or in a film.", "series": "Quadrupole couplings: oxygen vacancies in amorphous In–Ga–Zn oxide (In:Ga:Zn = 2:1:2)", "cell": {"name": "cell 1, site 73", "atoms_with_no_defect": "In28 Ga14 Zn28 O91", "side_Å": 12.74, "film's_density_g/cm³": 6.03}, "charge": "+2", "metals_about_the_vacant_site_in_the_perfect_film": "GaZn3", "atoms_within_4_Å_of_the_defect_or_described_below,_by_their_numbers_in_this_cell,_xyz_in_Å": "the vacant site: 0.00 0.00 0.00; Ga 37: -1.06 -1.39 0.47; O 120: -0.32 -1.52 -1.20; Zn 58: 0.57 0.04 -1.93; O 131: -1.44 0.13 1.47; Zn 68: 1.72 0.86 1.06; O 124: 2.12 0.32 -0.81; Zn 54: -0.70 2.61 -0.35; O 106: 0.71 2.53 0.96; O 101: -0.36 1.73 -2.17; O 117: -0.23 -2.61 1.52; O 149: -2.57 1.94 -0.44; O 102: -2.80 -1.85 -0.05; O 72: 2.56 -0.09 2.58; In 23: -0.97 0.35 3.50; In 14: -3.48 0.56 1.01; O 91: 0.92 -0.77 -3.69; In 2: 0.52 -3.54 -1.51; In 18: -2.53 1.63 -2.53; In 21: 3.60 -1.11 -1.28", "nuclei": [{"nucleus": "¹⁷O of atom 124", "is": "the most changed O within 4 Å", "neighbours_(and_how_many_O_each_metal_has)": "Zn at 1.93 Å (4 O), Zn at 1.98 Å (4 O), Zn at 2.00 Å (4 O), In at 2.11 Å (5 O)", "from_the_defect_Å": 2.29, "in_the_perfect_film": "Zn at 1.92 Å (4 O), Zn at 2.01 Å (5 O), In at 2.06 Å (4 O), Zn at 2.07 Å (5 O)", "moved_from_there_Å": 0.33, "in_the_perfect_film_in_r²SCAN": {"C_Q_MHz": -1.5, "η": 0.91}, "C_Q_MHz": {"r²SCAN": -2.25, "LAK": -2.17, "HSE06": -2.35}, "η": {"r²SCAN": 0.54, "LAK": 0.47, "HSE06": 0.56}}, {"nucleus": "⁶⁷Zn of atom 68", "is": "the most changed metal within 4 Å", "neighbours": "O at 1.97, 1.97, 1.98 and 2.16 Å; nearest metal Ga at 2.69 Å", "from_the_defect_Å": 2.2, "in_the_perfect_film": "O at 2.01, 2.04, 2.07, 2.12 and 2.27 Å; nearest metal Ga at 2.78 Å", "moved_from_there_Å": 0.3, "in_the_perfect_film_in_r²SCAN": {"C_Q_MHz": -13.8, "η": 0.35}, "C_Q_MHz": {"r²SCAN": 25.8, "LAK": 26.6, "HSE06": 26.3}, "η": {"r²SCAN": 0.4, "LAK": 0.39, "HSE06": 0.44}}], "other_atoms_within_4_Å": {"columns": "the atom (and its neighbours), its distance from the defect in Å, C_Q in MHz in the perfect film in r²SCAN, the same here in r²SCAN, LAK and HSE06, and η here in r²SCAN", "rows": ["Ga 37 (4 O) 1.81 17.5 17.3 17.3 17.8 0.35", "O 120 (InGaZn, was In2GaZn) 1.97 1.66 4.39 4.10 4.55 0.46", "Zn 58 (4 O, was 5 O) 2.02 -25.5 12.0 12.2 12.3 0.33", "O 131 (In2Ga) 2.06 5.33 4.75 4.43 4.97 0.47", "Zn 54 (4 O) 2.73 -22.7 -21.0 -21.2 -21.8 0.65", "O 106 (In2Zn2) 2.80 3.50 3.47 3.32 3.56 0.27", "O 101 (In2Zn2) 2.80 -1.65 1.40 1.27 1.53 0.22", "O 117 (Ga2Zn) 3.03 -4.83 -4.76 -4.43 -5.01 0.53", "O 149 (In2Zn2) 3.25 -2.09 -2.21 -2.10 -2.33 0.77", "O 102 (Ga2Zn) 3.35 -2.60 -2.17 -2.02 -2.28 0.75", "O 72 (InGaZn2) 3.63 2.63 3.07 2.94 3.20 0.38", "In 23 (4 O) 3.65 -190 -178 -177 -191 0.11", "In 14 (5 O) 3.67 -259 215 211 225 0.84", "O 91 (In3Zn) 3.88 3.23 2.08 1.95 2.17 0.52", "In 2 (5 O) 3.89 277 -247 -245 -260 0.94", "In 18 (5 O) 3.93 -159 114 112 122 0.71", "In 21 (5 O, was 4 O) 3.98 -253 -268 -265 -284 0.35"]}, "run_times": ["r²SCAN ground state, with core levels and field gradients, in VASP, 2 runs (160 to 161 atoms): 555 to 859 s each on 16 vCPUs (AMD EPYC, Intel Xeon).", "LAK ground state, with core levels and field gradients, in VASP (160 atoms): 664 s on 16 vCPUs (AMD EPYC).", "HSE06 ground state, with core levels and field gradients, in VASP (160 atoms): 4,352 s on 16 vCPUs (Intel Xeon)."]}